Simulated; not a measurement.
{"formula": "Cr2SnPoO8", "space_group": "Cmmm", "property": "band gap", "method": {"name": "HSE06, without phonons or spin–orbit coupling", "program": "dft", "known_error": "In our tests on 44 magnetic insulators of 3d metals, HSE06 missed the measured gap, mostly an edge of absorption, by 0.7 eV on average, and was usually too wide."}, "notes": ["Whether the gap is direct is judged in the zone of the magnetic cell, which is twice as large as the crystal's primitive cell and folds its bands.", "Spin–orbit coupling, which is left out, may narrow or close this gap.", "In our tests on 27 insulators with polonium, it took 0.7 eV off the gap in the median, and up to 1.5.", "HSE06 can hold up moments and open a false gap in a compound that is really a metal, as many with one d electron or a mixed valence are.", "HSE06 with spin–orbit coupling isn't set up here for magnets.", "The remaining notes are on the crystal's structure and ground state.", "Nearly all the compounds of Po from which the hull is built are copies of like elements' compounds, so a missing competing phase is likelier than usual.", "r²SCAN+U can choose the wrong magnetic order, or give one to a crystal that really has none."], "caution": "The crystal's structure or ground state is in some doubt; see the notes after the results.", "structure": {"cell": {"a": 6.516, "b": 6.623, "c": 6.34}, "sites": [["Cr", "4k", 0, 0, 0.2421], ["Sn", "2b", 0.5, 0, 0], ["Po", "2c", 0.5, 0, 0.5], ["O", "4g", 0.1871, 0, 0], ["O", "4h", 0.1825, 0, 0.5], ["O", "8n", 0, 0.2978, 0.2469]], "relaxed_in": "r²SCAN+U (U = 1 eV on Cr)", "starting_structure": "a guess, made by putting other elements into another crystal's structure, with its cell estimated from like compounds, by learned potentials and a fit to DFT's volumes"}, "values": {"band_gap_eV": 0.18, "gap_type": "indirect", "least_direct_gap_eV": 0.27, "band_gap_with_spin_orbit_eV": null, "sizes_of_the_largest_moments_within_atomic_spheres_μB": {"Cr": 2.41}}, "ground_state": {"method": "r²SCAN+U", "program": "dft", "energy_above_hull_meV_per_atom": 116, "band_gap_eV": 0.0, "band_gap_with_spin_orbit_eV": 0.0, "magnetic_order": "antiferromagnetic"}, "notes_on_the_results": {"notes": ["The remaining notes are on the crystal's structure and ground state.", "The crystal comes out as a metal with its U, which suits insulators: a U favours moments, and an order of charges or orbitals that would open a gap can be missed."]}, "run_times": {"this_property": ["HSE06 single point with band energies, 3 runs (24 atoms, 54 k-points, spin-polarised): from 52 s (bands at 4 k-points) to 2.5 min (bands at 10 k-points) on 16 vCPUs, summing to 4.8 min.", "PBEsol+U single point, 6 runs (24 atoms, 3×3×3 k-mesh, spin-polarised): 16 to 29 s each on 4 vCPUs (Intel Xeon), summing to 2.2 min.", "PBEsol+U search for the lowest filling of the orbitals (24 atoms, 3×3×3 k-mesh, spin-polarised, light settings): 69 s on 4 vCPUs (Intel Xeon).", "Together these used 90 vCPU-minutes."]}}